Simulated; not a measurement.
{"formula": "Tl3AgBe2F8", "space_group": "P-3m1", "property": "spin–orbit splittings at the band edges", "method": {"name": "r²SCAN with spin–orbit coupling", "program": "dft", "known_error": "In our tests on 11 semiconductors with no atom heavier than tellurium, r²SCAN's split-off energies were typically 5% under the measured ones (in Carrier and Wei, arXiv:cond-mat/0403409), while its gaps are usually too narrow, and its spin splittings have had only one test against measurement (Sakano et al., arXiv:1205.3005)."}, "notes": ["The bands, and so the gap, were made self-consistent with spin–orbit coupling, with no atom moved.", "The crystal has an inversion, which with time reversal keeps every level twofold, so no band's spins are split.", "The remaining notes are on the crystal's structure and ground state.", "r²SCAN puts Cu's and Ag's filled d levels too high, so such a compound's gap is typically 1 to 2 eV too narrow, and can close.", "With spin–orbit coupling a gap in r²SCAN is usually too narrow, so it needn't be nearer the real one than the gap without."], "values": {"r²SCAN_gap_without_the_coupling_eV": 3.85, "r²SCAN_gap_with_the_coupling_eV": 3.63, "valence_top_at": "L", "conduction_bottom_at": "L", "valence_spin_splitting_meV": 0, "valence_spin_splitting_coefficient_α_eV_Å": 0, "conduction_spin_splitting_meV": 0, "conduction_spin_splitting_coefficient_α_eV_Å": 0}, "structure": {"cell": {"a": 5.746, "c": 7.573}, "sites": [["Tl", "1a", 0, 0, 0], ["Tl", "2d", "1/3", "2/3", 0.3264], ["Ag", "1b", 0, 0, 0.5], ["Be", "2d", "1/3", "2/3", 0.789], ["F", "2d", "1/3", "2/3", 0.9904], ["F", "6i", 0.1864, 0.8136, 0.7143]], "relaxed_in": "r²SCAN", "starting_structure": "a guess, made by putting other elements into another crystal's structure, and relaxing or resizing it with learned potentials"}, "ground_state": {"method": "r²SCAN", "program": "dft", "energy_above_hull_meV_per_atom": 2, "magnetic_order": "none"}, "notes_on_the_results": {"notes": ["Without the coupling, neither edge is a threefold level that lies clear of the other bands, so no split-off energy is given."]}, "run_times": {"this_property": ["r²SCAN+SOC single point with band energies (14 atoms, 48 k-points, with a search for the band edges over many further k-points): 10 s on 16 vCPUs (Intel Xeon)."]}}